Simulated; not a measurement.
{"formula": "WIr", "space_group": "Pmma", "property": "a calculation that gave no result", "of": {"calculation": "a core-hole calculation", "settings": {"element": "W"}}, "method": {"name": "a core-hole calculation, for the crystal as relaxed in r²SCAN", "program": "VASP 6.6.1"}, "structure": {"cell": {"a": 4.456, "b": 2.766, "c": 4.827}, "sites": [["W", "2e", 0.25, 0, 0.1724], ["Ir", "2f", 0.25, 0.5, 0.6768]], "relaxed_in": "r²SCAN", "starting_structure": "a measured one from the Crystallography Open Database"}, "ground_state": {"method": "r²SCAN", "program": "our DFT code", "energy_above_hull_meV_per_atom": 0, "magnetic_order": "none"}, "notes_on_the_results": {"notes": ["The electrons did not reach self-consistency."]}, "run_times": {"this_calculation": ["VASP, r²SCAN ground state with its core levels (4 atoms, 3,520 k-points): 2.8 min on 16 vCPUs (Intel Xeon).", "VASP, r²SCAN ΔSCF core-level binding energy from a ground state and a core-hole run, with its SCF unconverged (32 atoms, 4×4×4 k-mesh): 1.9 h on 16 vCPUs (Intel Xeon).", "Together these used 32 vCPU-hours."]}}